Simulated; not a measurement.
{"formula": "BaSr2Au", "space_group": "R3m", "property": "Mössbauer parameters", "of": {"nucleus": "197Au"}, "method": {"name": "r²SCAN", "program": "dft", "known_error": "Those of linear gold(I) were 11 to 38% too small, and those of square-planar gold(III) up to 1.9 mm/s off, most of all where the measured one is near zero. These runs use the DFT code's usual PAW data, as the ground state did."}, "notes": ["The hyperfine field rests on the calculated magnetic order, leaves out its orbital and dipolar parts, which can be as large, and isn't given as a value. It has hardly been tested at this nucleus, and may be several times off.", "Spin–orbit coupling is left out, which can move the gradients at and beside Au. In our tests it moved some heavy elements' by next to nothing, and Bi's in Bi₂Se₃ by over half.", "The gradients are those of the magnetic state, whose order, uneven filling of the orbitals or slight distortion can give a site a gradient or an asymmetry that the structure's symmetry forbids.", "The line was fitted to shifts from −1.47 to +2.45 mm/s, so one outside that range may be further off.", "The remaining notes are on the crystal's structure and ground state.", "r²SCAN can give a metal moments that are too large, or that the real one lacks, and can choose the wrong order."], "structure": {"cell": {"a": 4.542, "c": 32.578}, "sites": [["Ba", "3a", 0, 0, 0], ["Sr", "3a", 0, 0, 0.2197], ["Sr", "3a", 0, 0, 0.4485], ["Au", "3a", 0, 0, 0.8342]], "relaxed_in": "r²SCAN", "starting_structure": "a calculated one from the Alexandria database"}, "values": {"sites": {"Au": {"isomer_shift_mm_per_s": null, "quadrupole_splitting_mm_per_s": 0.09, "Vzz_1e21_V_per_m2": 0.85, "asymmetry": 0, "Vzz_axis": "along c", "contact_hyperfine_field_T": null}}}, "ground_state": {"method": "r²SCAN", "program": "dft", "energy_above_hull_meV_per_atom": null, "magnetic_order": "antiferromagnetic"}, "notes_on_the_results": {"notes": ["The parameters are for atoms at rest. Velocities are for the γ ray of 77.3 keV. The splitting has the sign of eQVzz, for the ground level's tabulated quadrupole moment Q of +547 mb (Stone, IAEA, INDC(NDS)-0833, 2021).", "At Au the isomer shift comes out as +8.70 mm/s.", "At Au, a coarser mesh of k-points changes the quadrupole splitting by 0.01 mm/s.", "At Au the calculation gives a contact hyperfine field of size 17.7 T.", "By Löwdin's projections in the DFT code, Au's d orbitals hold 9.70 electrons, and dxy + dx²−y² − (dxz + dyz)/2 − dz² is 0.00, with z along the axis of Vzz. These counts move charge from anions to cations, so they compare only between sites with like neighbours, and to about 0.03 electron. A positive imbalance makes Vzz more positive, but uneven p orbitals, which aren't counted, often outweigh it.", "The isomer shift is against a source in Pt, from the density at the nucleus by a straight line that is fitted to the measured shifts of 12 sites. It misses those by nearly a fifth of their range, so the shift isn't given as a value.", "The remaining notes are on the crystal's structure and ground state.", "We don't give the energy above the hull, which is in doubt."]}, "run_times": {"this_property": ["r²SCAN single point with electric field gradients (8 atoms, 1,323 k-points, spin-polarised): 2.9 min on 16 vCPUs (Intel Xeon).", "r²SCAN single point with electric field gradients on a coarser k-mesh as a check (8 atoms, 529 k-points, spin-polarised): 3.9 min on 4 vCPUs (Intel Xeon).", "r²SCAN single point, 2 runs (8 atoms, 121 k-points, spin-polarised): 4.2 to 7.0 min each on 4 vCPUs (Intel Xeon).", "Together these used 1.8 vCPU-hours."]}}